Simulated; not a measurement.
{"formula": "Na2Sr3CeO6", "space_group": "C2/m", "property": "effective masses", "method": {"name": "r²SCAN without spin–orbit coupling or phonons, as the bare bands' conductivity masses, averaged over each edge's carriers at 300 K", "program": "The DFT code and BoltzTraP2 26.3.1"}, "notes": ["A carrier's mass is the harmonic mean over directions.", "The distance to the next band is the least at one k-point, among the states within 0.1 eV of the edge.", "A density-of-states mass gives the effective density of states at 300 K, and can lie under the conductivity mass where a band isn't parabolic.", "Values are capped at 50 mₑ. A heavier mass is only rough, and the interpolation's noise can make it far too light.", "Coordinates of k are in the reciprocal axes of the conventional cell.", "The remaining notes are on the crystal's structure and ground state.", "The gap in r²SCAN is typically 20 to 30% too narrow, by our tests."], "caution": "Some of these results are doubtful; see the notes after them.", "structure": {"cell": {"a": 6.152, "b": 10.628, "c": 6.085, "beta": 109.36}, "sites": [["Na", "4g", 0, 0.1654, 0], ["Sr", "2c", 0, 0, 0.5], ["Sr", "4h", 0, 0.3259, 0.5], ["Ce", "2b", 0, 0.5, 0], ["O", "4i", 0.2822, 0, 0.2408], ["O", "8j", 0.232, 0.3488, 0.2409]], "relaxed_in": "r²SCAN", "starting_structure": "a calculated one from the Alexandria database"}, "values": {"electron_mass_mₑ": "over 50", "electron_masses_by_direction_mₑ": {"at 6° from the normal to the ab plane": "over 50", "at 6° from a": "over 50", "along b": "over 50"}, "electron_density_of_states_mass_mₑ": 38, "effective_density_of_conduction_states_at_300_K_per_cm3": 5.8e+21, "conduction_bottom_at": "zone-boundary point k = (0, 1, 0.5)", "distance_to_the_next_conduction_band_eV": 0.23, "hole_mass_mₑ": 2.6, "hole_masses_by_direction_mₑ": {"at 8° from [10−1]": 1.4, "at 8° from [101]": 3.7, "along b": 5.3}, "hole_density_of_states_mass_mₑ": 7.6, "effective_density_of_valence_states_at_300_K_per_cm3": 5.3e+20, "valence_top_at": "zone-boundary point k = (0, 1, 0)", "distance_to_the_next_valence_band_eV": 0.01}, "ground_state": {"method": "r²SCAN", "program": "dft", "energy_above_hull_meV_per_atom": 24, "magnetic_order": "none"}, "notes_on_the_results": {"notes": ["Electrons, whose edge lies at the zone-boundary point k = (0, 1, 0.5): 240 mₑ at 6° from the normal to the ab plane, 410 at 6° from a and 440 along b, with a harmonic mean of 340. Their density-of-states mass, with all bands and valleys, is 37.7 mₑ. At the edge's own wavevector, the next band lies 0.26 eV higher. Among the states within 0.1 eV of the edge, that vertical distance falls to about 0.23 eV.", "HSE06 puts the valence top at zone-boundary point k = (0.5, 0.5, −0.5), so the holes' masses may differ from these.", "The conduction band may be cerium's 4f, which r²SCAN misplaces."], "on_the_method": {"known_error": "We have no test on bands as narrow as its electrons', whose masses depend strongly on the functional, and whose real carriers often hop as small polarons."}}, "run_times": {"this_property": ["r²SCAN single point with band energies, 5 runs (12 atoms, 60 k-points): from 5 s (bands at 94 k-points) to 25 s (bands at 320 k-points) on 16 vCPUs, summing to 67 s.", "BoltzTraP2, band interpolation and Boltzmann transport (12 atoms, 12 bands, 618 irreducible k-points): 11 s on 4 vCPUs (Intel Xeon).", "Together these used 19 vCPU-minutes."]}}